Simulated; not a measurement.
{"formula": "Sc5Cu2Ga5", "space_group": "C2/m", "property": "relaxed structure and formation energy", "method": {"name": "r²SCAN", "program": "dft", "known_error": "On alloys and other crystals with few anions or none in our tests, it missed measured formation enthalpies by 0.05 eV per atom and volumes by 1.5% on average. Its competing phases and elements may have used any of our builds. Put on one zero, their energies agreed within 0.13 meV per atom in nine of ten, but about one magnetic run in fifty ended in another state."}, "notes": ["The hull is built from a list of measured and predicted phases of these elements, in the same method. Most of those were relaxed by a learned potential and then loosely by DFT, which in a few left the potential's cell as it was.", "In our tests the cohesive energies of 22 transition metals missed by 0.4 eV per atom on average, and a compound carries its elements' errors in proportion.", "The states at the Fermi level are averaged over about 0.1 eV.", "A label such as Sc1 counts that element's sites, in the structure's order.", "The formation energy is relative to hcp Sc (ferromagnetic in r²SCAN, unlike the real metal; the moments lower that metal by about 40 meV per Sc atom), fcc Cu and α-Ga."], "values": {"formation_energy_eV_per_atom": -0.59, "energy_above_hull_meV_per_atom": 32, "cohesive_energy_eV_per_atom": 4.1, "band_gap_eV": 0.0, "states_at_fermi_level_per_eV_per_atom": 0.42, "unenhanced_sommerfeld_coefficient_mJ_per_K2_per_mol_of_atoms": 1.0, "density_g_per_cm3": 5.45, "volume_Å3_per_atom": 17.79, "magnetic_order": "none", "dimensions_of_bonding": 3, "is_polar": false, "nearest_neighbours_Å": {"Cu–Ga": 2.43, "Ga–Ga": 2.61, "Sc–Ga": 2.75, "Sc–Cu": 2.8}, "neighbours": {"Sc1": "6 Ga (4 at 2.75 and 2 at 3.05 Å), 4 Cu at 2.81 Å and 4 Sc (2 at 3.17 and 2 at 3.19 Å)", "Sc2 and Sc3": "1 Cu at 2.80 to 2.81 Å, 7 Ga at 2.85 to 3.17 Å and 5 Sc at 3.17 to 3.40 Å", "Cu": "4 Ga (2 at 2.43, 1 at 2.55 and 1 at 2.56 Å) and 4 Sc (1 at 2.80 and 3 at 2.81 Å)", "Ga1": "4 Ga (2 at 2.61 and 2 at 2.73 Å) and 8 Sc (4 at 3.16 and 4 at 3.17 Å) [cuboctahedron]", "Ga2": "2 Cu at 2.43 Å (121° apart), 1 Ga at 2.73 Å and 7 Sc at 2.88 to 3.05 Å", "Ga3": "2 Cu at 2.55 and 2.56 Å, 1 Ga at 2.61 Å and 6 Sc (2 at 2.75, 2 at 2.85 and 2 at 2.86 Å)"}, "shortest_distances_of_other_pairs_Å": {"Cu–Cu": 3.71}, "lowest_mixture_of_other_formulas": [{"formula": "ScGa", "space_group": "Cmcm", "share_of_atoms": 0.5, "formation_energy_eV_per_atom": -0.683, "structure_is_from": "the Materials Project"}, {"formula": "ScCuGa", "space_group": "Imm2", "share_of_atoms": 0.5, "formation_energy_eV_per_atom": -0.561, "structure_is_from": "Alexandria"}], "energy_above_that_mixture_meV_per_atom": 32}, "structure": {"cell": {"a": 14.48, "b": 4.229, "c": 8.74, "beta": 127.08}, "sites": [["Sc", "2a", 0, 0, 0], ["Sc", "4i", 0.1434, 0, 0.452], ["Sc", "4i", 0.1455, 0, 0.8352], ["Cu", "4i", 0.3396, 0, 0.8356], ["Ga", "2d", 0, 0.5, 0.5], ["Ga", "4i", 0.264, 0, 0.2643], ["Ga", "4i", 0.498, 0, 0.1994]], "relaxed_in": "r²SCAN", "before_relaxation": {"source": "a calculated one from the Alexandria database", "space_group": "C2/m", "cell": {"a": 14.386, "b": 4.289, "c": 8.932, "beta": 127.78}, "sites": [["Sc", "2a", 0, 0, 0], ["Sc", "4i", 0.1301, 0, 0.436], ["Sc", "4i", 0.1593, 0, 0.8338], ["Cu", "4i", 0.342, 0, 0.7937], ["Ga", "2d", 0, 0.5, 0.5], ["Ga", "4i", 0.2608, 0, 0.2695], ["Ga", "4i", 0.4713, 0, 0.1734]]}}, "notes_on_the_results": {"notes": ["DFT reaches this structure both by itself and after a learned potential has taken the relaxation's first steps. No distortion of lower symmetry was looked for, except any that an order of spins or orbitals brings, so the crystal may be unstable against one.", "Another structure of this formula, one from Alexandria in space group Immm, is level with the crystal, and has nearly the same volume.", "No lower state came from starting with parallel or opposed spins."]}, "run_times": {"relaxation_and_ground_state": ["The learned potential PET-MAD, first guess at the structure, which DFT may not use (12 atoms): 13 s on 4 vCPUs (Intel Xeon).", "r²SCAN single point, 5 runs (12 atoms): from 10 s (144 k-points, light settings) to 48 s (144 k-points, spin-polarised, light settings) on 4 vCPUs (Intel Xeon), summing to 2.3 min.", "r²SCAN single point, 7 runs (spin-polarised, light settings): from 7 s (12 atoms, 144 k-points) to 13 s (24 atoms, 72 k-points) on 16 vCPUs (AMD EPYC), summing to 65 s.", "r²SCAN relaxation, 4 runs (12 atoms): from 37 s (200 k-points, 7 steps) to 2.0 min (225 k-points, 8 steps) on 4 vCPUs, summing to 4.7 min.", "r²SCAN relaxation (12 atoms, 81 k-points, 6 steps): 8 s on 16 vCPUs (AMD EPYC).", "r²SCAN relaxation (12 atoms, 225 k-points, 7 steps): 4 s on one H100 GPU.", "r²SCAN single point with band energies (12 atoms, 225 k-points, bands at 315 k-points): 89 s on 4 vCPUs (Intel Xeon Platinum 8488C).", "Together these used 54 vCPU-minutes and 4 s of an H100."]}}